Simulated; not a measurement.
{"formula": "La5Ir2Ge5", "space_group": "C2/m", "property": "Mössbauer parameters", "of": {"nucleus": "193Ir"}, "method": {"name": "r²SCAN", "program": "dft", "known_error": "These runs use's own PAW data, which differ from the ground state's."}, "notes": ["Spin–orbit coupling is left out, which can move the gradients at and beside Ir. In our tests it moved some heavy elements' by next to nothing, and Bi's in Bi₂Se₃ by over half."], "values": {"sites": {"Ir": {"isomer_shift_mm_per_s": 0.97, "quadrupole_splitting_mm_per_s": 5.9, "Vzz_1e21_V_per_m2": 37.8, "asymmetry": 0.27, "Vzz_axis": "at 84° to its shortest bond (to Ge)"}}}, "structure": {"cell": {"a": 15.628, "b": 4.296, "c": 11.43, "beta": 128.38}, "sites": [["La", "2a", 0, 0, 0], ["La", "4i", 0.3009, 0, 0.4119], ["La", "4i", 0.3778, 0, 0.1863], ["Ir", "4i", 0.3843, 0, 0.7294], ["Ge", "2c", 0, 0, 0.5], ["Ge", "4i", 0.0557, 0, 0.3157], ["Ge", "4i", 0.3015, 0, 0.859]], "relaxed_in": "r²SCAN", "starting_structure": "a calculated one from the Alexandria database"}, "ground_state": {"method": "r²SCAN", "program": "dft", "energy_above_hull_meV_per_atom": 84, "magnetic_order": "none"}, "notes_on_the_results": {"notes": ["The parameters are for atoms at rest. Velocities are for the γ ray of 73 keV. The splitting has the sign of eQVzz, for the ground level's tabulated quadrupole moment Q of +751 mb (Stone, IAEA, INDC(NDS)-0833, 2021).", "By Löwdin's projections in the DFT code, Ir's d orbitals hold 8.07 electrons, and dxy + dx²−y² − (dxz + dyz)/2 − dz² is −0.14, with z along the axis of Vzz. These counts move charge from anions to cations, so they compare only between sites with like neighbours, and to about 0.03 electron. A positive imbalance makes Vzz more positive, but uneven p orbitals, which aren't counted, often outweigh it.", "The isomer shift is against Ir metal, from the density at the nucleus by a straight line that is fitted to the measured shifts of 7 sites. So few sites make the known error itself unsure, and five of them are complex ions, which we calculated in salts of our own choice."]}, "run_times": {"this_property": ["r²SCAN single point with electric field gradients (12 atoms, 640 k-points): 4.5 min on 4 vCPUs (Intel Xeon).", "r²SCAN single point with electric field gradients on a coarser k-mesh as a check (12 atoms, 300 k-points): 82 s on 4 vCPUs (Intel Xeon).", "r²SCAN single point (12 atoms, 300 k-points): 38 s on 16 vCPUs (Intel Xeon).", "Together these used 34 vCPU-minutes."]}}